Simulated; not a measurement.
{"formula": "PtCu4Au5", "space_group": "P4/mmm", "property": "relaxed structure and formation energy", "method": {"name": "r²SCAN", "program": "dft", "known_error": "On alloys and other crystals with few anions or none in our tests, it missed measured formation enthalpies by 0.05 eV per atom and volumes by 1.5% on average. Its competing phases and elements may have used any of our builds. Put on one zero, their energies agreed within 0.13 meV per atom in nine of ten, but about one magnetic run in fifty ended in another state."}, "notes": ["A learned potential took the relaxation's first steps, and DFT finished it. No distortion of lower symmetry was looked for, except any that an order of spins or orbitals brings, so the crystal may be unstable against one.", "The values with spin–orbit coupling rest on a further run, with no atom moved. All the others leave it out.", "The hull is built from a list of measured and predicted phases of these elements, in the same method. Most of those were relaxed by a learned potential and then loosely by DFT, which in a few left the potential's cell as it was.", "In our tests the cohesive energies of 22 transition metals missed by 0.4 eV per atom on average, and a compound carries its elements' errors in proportion.", "The states at the Fermi level are averaged over about 0.1 eV.", "A label such as Cu1 counts that element's sites, in the structure's order.", "The formation energy is relative to fcc Pt, fcc Cu and fcc Au.", "Our list of phases has no other structure of this formula, so none was compared."], "structure": {"cell": {"a": 2.876, "c": 17.977}, "sites": [["Pt", "1a", 0, 0, 0], ["Cu", "2g", 0, 0, 0.2069], ["Cu", "2g", 0, 0, 0.4022], ["Au", "1d", 0.5, 0.5, 0.5], ["Au", "2h", 0.5, 0.5, 0.1111], ["Au", "2h", 0.5, 0.5, 0.3047]], "relaxed_in": "r²SCAN", "before_relaxation": {"source": "a calculated one from the Alexandria database", "space_group": "P4/mmm", "cell": {"a": 2.842, "c": 19.133}, "sites": [["Pt", "1a", 0, 0, 0], ["Cu", "2g", 0, 0, 0.206], ["Cu", "2g", 0, 0, 0.4021], ["Au", "1d", 0.5, 0.5, 0.5], ["Au", "2h", 0.5, 0.5, 0.1097], ["Au", "2h", 0.5, 0.5, 0.3043]]}}, "values": {"formation_energy_eV_per_atom": -0.038, "energy_above_hull_meV_per_atom": 43, "cohesive_energy_eV_per_atom": 3.88, "band_gap_eV": 0.0, "states_at_fermi_level_per_eV_per_atom": 0.32, "unenhanced_sommerfeld_coefficient_mJ_per_K2_per_mol_of_atoms": 0.75, "density_g_per_cm3": 16.01, "volume_Å3_per_atom": 14.87, "magnetic_order": "none", "formation_energy_with_spin_orbit_eV_per_atom": -0.048, "band_gap_with_spin_orbit_eV": 0.0, "states_at_fermi_level_with_spin_orbit_per_eV_per_atom": 0.34, "dimensions_of_bonding": 3, "is_polar": false, "nearest_neighbours_Å": {"Cu–Au": 2.66, "Pt–Au": 2.85}, "neighbours": {"Pt": "8 Au at 2.85 Å and 4 Pt at 2.88 Å [cuboctahedron]", "Cu1": "8 Au (4 at 2.66 and 4 at 2.69 Å) and 4 Cu at 2.88 Å [cuboctahedron]", "Cu2": "8 Au at 2.69 Å and 4 Cu at 2.88 Å [cuboctahedron]", "Au1": "8 Cu at 2.69 Å and 4 Au at 2.88 Å [cuboctahedron]", "Au2": "4 Cu at 2.66 Å, 4 Pt at 2.85 Å and 4 Au at 2.88 Å [cuboctahedron]", "Au3": "8 Cu at 2.69 Å and 4 Au at 2.88 Å [cuboctahedron]"}, "shortest_distances_of_other_pairs_Å": {"Pt–Cu": 3.72}, "lowest_mixture_of_other_formulas": [{"formula": "CuAu2", "space_group": "I4/mmm", "share_of_atoms": 0.45, "formation_energy_eV_per_atom": -0.046, "structure_is_from": "Alexandria"}, {"formula": "PtCu3Au2", "space_group": "Cmmm", "share_of_atoms": 0.3, "formation_energy_eV_per_atom": -0.112, "structure_is_from": "Alexandria"}, {"formula": "PtCu2Au2", "space_group": "I4/mmm", "share_of_atoms": 0.25, "formation_energy_eV_per_atom": -0.108, "structure_is_from": "our own calculations"}], "energy_above_that_mixture_meV_per_atom": 43}, "notes_on_the_results": {"notes": ["No lower state came from starting with parallel or opposed spins."]}, "run_times": {"relaxation_and_ground_state": ["The learned potential PET-MAD, first guess at the structure, which DFT may not use (10 atoms): 12 s on 4 vCPUs (AMD EPYC).", "r²SCAN single point, 7 runs (10 atoms): from 10 s (288 k-points, light settings) to 28 s (576 k-points) on 4 vCPUs, summing to 2.2 min.", "r²SCAN single point, 4 runs (20 atoms, spin-polarised, light settings): from 8 s to 12 s (both of those: 144 k-points) on 16 vCPUs (AMD EPYC), summing to 38 s.", "r²SCAN relaxation (10 atoms, 242 k-points, 10 steps): 49 s on 4 vCPUs (Intel Xeon).", "r²SCAN single point with band energies (10 atoms, 392 k-points, bands at 175 k-points): 10 s on 16 vCPUs (AMD EPYC).", "r²SCAN single point with density of states (10 atoms, 162 k-points, 1,296-point k-mesh for the density of states): 23 s on 4 vCPUs (AMD EPYC).", "r²SCAN+SOC single point with density of states (10 atoms, 162 k-points, 1,296-point k-mesh for the density of states): 20 s on 16 vCPUs (AMD EPYC).", "Together these used 32 vCPU-minutes."]}}